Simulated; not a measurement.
{"formula": "Cs3NpS4", "space_group": "Cmmm", "property": "magnetic ordering temperature, exchange couplings and magnons", "method": {"name": "r²SCAN linear response, with a classical Monte Carlo", "program": "The DFT code and UppASD 6.0.2", "known_error": "Our tests had too few crystals with such spins to give its error."}, "notes": ["These values belong to the calculated collinear order, which may well not be the real one, and another order would have others.", "The spins are turned slightly, with all the electrons free to relax, and the energy is mapped on E = −Σ J e·e over pairs of unit vectors, so a positive J favours parallel spins.", "The response is on a k-mesh of 30 points, with 332 empty bands and a smearing of 0.05 eV.", "The Curie–Weiss temperature is much rougher than an ordering temperature, and can have the wrong sign where couplings compete.", "With the same couplings, quantum spins S would have mean-field and Curie–Weiss temperatures (S + 1)/S times as large as these classical ones.", "An element's sites are numbered as they come in the structure.", "The remaining notes are on the crystal's structure and ground state.", "A partly filled 5f shell has several states in r²SCAN, and a calculation can end in one that is up to 0.1 eV per atom above the lowest, with another gap and another ranking of the magnetic orders.", "The ground state's moments on neptunium are the spins alone, without the orbital moments that spin–orbit coupling brings. The real moments on neptunium, and their order, may be quite different, or they may vanish.", "r²SCAN puts the filled 5f levels of neptunium too high and the empty ones too low, so the real gap may be much wider than r²SCAN's.", "r²SCAN+rVV10 can choose the wrong magnetic order, or give one to a crystal that really has none."], "caution": "Some of these results are doubtful; see the notes after them.", "values": {"neel_temperature_K": null}, "structure": {"cell": {"a": 9.516, "b": 13.71, "c": 4.236}, "sites": [["Cs", "2a", 0, 0, 0], ["Cs", "4f", 0.25, 0.25, 0.5], ["Np", "2b", 0.5, 0, 0], ["S", "4h", 0.3106, 0, 0.5], ["S", "4i", 0, 0.3189, 0]], "relaxed_in": "r²SCAN+rVV10", "starting_structure": "a calculated one from the Alexandria database"}, "ground_state": {"method": "r²SCAN+rVV10", "program": "dft", "energy_above_hull_meV_per_atom": 78, "magnetic_order": "antiferromagnetic"}, "notes_on_the_results": {"notes": ["Because of the f moments of Np, none of the figures below is given as a value.", "In this calculation it is an insulator. Its spins are Np 2.00 μB, with what they induce around them. The moment on S2 (0.16 μB) counts as induced, and not as a spin. Spin–orbit coupling is left out, and the functional describes the f moments of Np badly, so what follows may be far from the truth.", "The chief couplings in meV, each with the first atom's number of such neighbours and how their spins lie: Np–Np +9.3 (2 at 4.24 Å, parallel), +0.27 (2 at 8.47 Å, parallel), −0.20 (4 at 9.36 Å, half opposed), −0.10 (4 at 9.36 Å, opposed).", "All of one atom's couplings add up to: Np +19.4 meV. In such a sum each counts as positive where it favours this order. The model fades them out between 7 and 14 Å, and each sum is of the faded ones, though the chief couplings are given whole. In the model, parallel spins lie 0.63 meV per spin above this order, with the structure held.", "Cooled in UppASD, the model ends in another collinear order, 0.22 meV per spin below this order. That gain is 2.2% of the cooled state's energy. In that state the Np–Np pairs at 8.34 Å that are parallel in this order have a mean cosine of −1.00, and the Np–Np pairs at 9.36 Å that are parallel in this order have a mean cosine of −1.00.", "In a classical Monte Carlo (UppASD) the cooled state orders at 22 K, against 77 K in mean field. That state isn't the collinear order that was calculated. The Curie–Weiss temperature is +71 K for these classical spins."]}, "run_times": {"this_property": ["r²SCAN single point (32 atoms, 20 k-points, spin-polarised, light settings): 47 s on 16 vCPUs (AMD EPYC).", "r²SCAN single point with exchange couplings (32 atoms, 30 k-points, spin-polarised): 11 min on 32 vCPUs (Intel Xeon).", "UppASD, classical Heisenberg Monte Carlo temperature scan with the model's ground state (4 spins and 76 couplings per cell, supercells of some thousands of spins): 44 s on 16 vCPUs (AMD EPYC).", "Together these used 6.3 vCPU-hours."]}}